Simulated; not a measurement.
{"title": "Sb in place of Si, by its depth in Si(001)-2×1, strained by +3.0% in its plane", "sort": "surface segregation", "process": "epitaxy on Si from the vapour, or its doping, pretreatment or contamination", "equation": "Sb (deep) + Si (shallow) → Sb (shallow) + Si (deep)", "surface": "Si(001)-2×1, strained by +3.0% in its plane: rows of dimers, eight to a cell. It is clean.", "series": [{"series": "surface segregation, as the dopant changes (crystal: Si; face: (001)-2×1; cover: none; strain: strained by +3.0% in its plane)", "what_changes": "the dopant", "here": "Sb"}, {"series": "surface segregation, as the strain changes (dopant: Sb; crystal: Si; face: (001)-2×1; cover: none)", "what_changes": "the strain", "here": "strained by +3.0% in its plane"}, {"series": "surface segregation, as the cover changes (dopant: Sb; crystal: Si; face: (001)-2×1; strain: strained by +3.0% in its plane)", "what_changes": "the cover", "here": "none"}], "method": {"slab": "The slab has 14 atomic layers, and was built, before its strain, at the bulk's r²SCAN+rVV10 lattice constants. Its lowest two layers are held, as is the underside's ending of H. The top's reconstruction and cover were chosen, and weren't tested against others. The dopant was relaxed from the lattice's sites. No other form, such as an interstitial, was searched for. For this record DFT relaxed all but the 64 held atoms of the slab's 256 (Si₂₂₃SbH₃₂), in a periodic cell of 15.84 by 15.84 Å at 90° (2.51 nm²) that is 30 Å high.", "dft": "Plane-wave PAW DFT in our DFT code, with a cutoff of 510 eV (around which the plane waves fade out), the single k-point (0.25, 0.25), Gaussian smearing of 0.02 eV and a dipole correction. Structures were converged on r²SCAN+rVV10's own forces, to 0.03 eV/Å unless a doubt says otherwise, by our optimiser, in which a learned potential only chooses the next point. Each energy is then a single point with a search for lower electronic states, magnetic ones included. The values in HSE06-D3(BJ), rev-vdW-DF2 and RPBE are such single points on r²SCAN+rVV10's structures, and not those methods' own minima or saddles. RPBE has no dispersion term, so can put a state that dispersion binds, as it does a large adsorbed molecule, far too high.", "search": "Each slab was relaxed by DFT from the built lattice, with no search for rebuilt forms, so a lower form may exist.", "warnings": "The optimiser's points go through the program's interface for dynamics, which can warn of a trajectory's energy whenever the search jumps to an unrelated structure. A real change of electronic state at a given structure shows against its single point, and is then listed as a doubt."}, "known_errors": ["This sort of step missed our check against measurements. Against 6 measured segregation enthalpies on Si(001) and Ge(001), r²SCAN+rVV10 was off by 0.29 eV on average (53% of their mean size), and too low in 4. On the same structures the error was 0.30 eV (53%) in HSE06-D3(BJ), 0.26 eV (47%) in rev-vdW-DF2, 0.28 eV (51%) in RPBE. Of 9 differences over 0.3 eV between those cases, r²SCAN+rVV10 had the right sign in 8, and was off by 0.39 eV (72%) on average. The references are all one laboratory's, from growth that may not have reached equilibrium, and no compound was checked.", "On our structures, mostly of non-metals, VASP's single points repeated 133 of r²SCAN+rVV10's barriers to 0.008 eV on average (1% of their mean size), and 159 reaction energies to 0.012 eV (1%). A finer k-mesh moved such values by under 0.01 eV on average (under 1%), and by 0.17 eV at most.", "Segregation energies can depend more on the k-mesh than that average, where the dopant gives a carrier. A dopant can also give its carrier to the surface's own states, and its energy then needn't have levelled off by the deep reference's layer.", "Energies are electronic ones, extrapolated to no smearing, with no zero-point, thermal or entropy terms and no spin–orbit coupling. They hold for this slab and coverage, and the slab's size wasn't varied for this case."], "doubts": ["Some of these results are doubtful; see the notes after them."], "values": [{"quantity": "segregation energy to the top atomic layer", "definition": "The neutral slab's energy with the Sb atom there, less that with it in the ninth atomic layer, so it's negative where the shallower site is favoured. There is one Sb atom to 251 Å² of the face, so neither state is the dilute bulk's. A state whose carrier was spread out was also relaxed from the structure and moments of one in which it's trapped.", "eV": {"r²SCAN+rVV10": -1.5, "HSE06-D3(BJ)": -1.33, "rev-vdW-DF2": -1.38, "RPBE": -1.42}, "agreement": "The slab's 3 methods with dispersion agree on the sign, and span 0.17 eV, or 11% of r²SCAN+rVV10's value. RPBE, without dispersion, has the same sign as r²SCAN+rVV10."}, {"quantity": "segregation energy to the second atomic layer", "definition": "As for the value before, at this site.", "eV": {"r²SCAN+rVV10": -0.45, "HSE06-D3(BJ)": -0.41, "rev-vdW-DF2": -0.46, "RPBE": -0.47}, "agreement": "The slab's 3 methods with dispersion agree on the sign, and span 0.05 eV, or 11% of r²SCAN+rVV10's value. RPBE, without dispersion, has the same sign as r²SCAN+rVV10."}, {"quantity": "segregation energy to the third atomic layer (between the dimer rows)", "definition": "As for the value before, at this site.", "eV": {"r²SCAN+rVV10": -0.35, "HSE06-D3(BJ)": -0.32, "rev-vdW-DF2": -0.35, "RPBE": -0.37}, "agreement": "The slab's 3 methods with dispersion agree on the sign, and span 0.03 eV, or 9% of r²SCAN+rVV10's value. RPBE, without dispersion, has the same sign as r²SCAN+rVV10."}, {"quantity": "segregation energy to the third atomic layer (under a dimer row)", "definition": "As for the value before, at this site.", "eV": {"r²SCAN+rVV10": -0.08, "HSE06-D3(BJ)": 0.0, "rev-vdW-DF2": -0.07, "RPBE": -0.09}, "agreement": "The slab's 3 methods with dispersion span 0.08 eV. RPBE, without dispersion, has the same sign as r²SCAN+rVV10."}, {"quantity": "segregation energy to the fourth atomic layer (between the dimer rows)", "definition": "As for the value before, at this site.", "eV": {"r²SCAN+rVV10": -0.3, "HSE06-D3(BJ)": -0.28, "rev-vdW-DF2": -0.28, "RPBE": -0.29}, "agreement": "The slab's 3 methods with dispersion agree on the sign, and span 0.02 eV, or 7% of r²SCAN+rVV10's value. RPBE, without dispersion, has the same sign as r²SCAN+rVV10."}, {"quantity": "segregation energy to the fourth atomic layer (under a dimer row)", "definition": "As for the value before, at this site.", "eV": {"r²SCAN+rVV10": -0.3, "HSE06-D3(BJ)": -0.23, "rev-vdW-DF2": -0.24, "RPBE": -0.25}, "agreement": "The slab's 3 methods with dispersion agree on the sign, and span 0.07 eV, or 23% of r²SCAN+rVV10's value. RPBE, without dispersion, has the same sign as r²SCAN+rVV10."}, {"quantity": "segregation energy to the sixth atomic layer", "definition": "As for the value before, at this site.", "eV": {"r²SCAN+rVV10": -0.13, "HSE06-D3(BJ)": -0.14, "rev-vdW-DF2": -0.12, "RPBE": -0.13}, "agreement": "The slab's 3 methods with dispersion agree on the sign, and span 0.02 eV, or 15% of r²SCAN+rVV10's value. RPBE, without dispersion, has the same sign as r²SCAN+rVV10."}], "notes": ["HSE06-D3(BJ)'s values are less sure, since the program warned of the state “Sb in the top atomic layer”, the state “Sb in the second atomic layer”, the state “Sb in the third atomic layer (between the dimer rows)”, the state “Sb in the third atomic layer (under a dimer row)”, the state “Sb in the fourth atomic layer (between the dimer rows)”, the state “Sb in the fourth atomic layer (under a dimer row)”, the state “Sb in the sixth atomic layer” and the state “Sb in the ninth atomic layer” (dispersion reference change, gap may close)."], "states": {"about": "All of these are r²SCAN+rVV10's, unless a key names another method. An atom's number is its place in the cell, and a bonded neighbour is any atom within about 1.3 times the sum of the covalent radii, which at a saddle can be a mere contact. Bader's charges are left out where their basins were doubtful, and on a slab with covalent bonds between like atoms, where their signs can mislead. Löwdin's are on another scale, and are too positive by the electrons that their orbitals miss, as their mean shows. Atoms' moments are Hirshfeld's. A slab's gap and edges are those of the whole thin slab at its k-points, surface states and underside included, so they aren't the material's own. Those points omit Γ, so they can overstate even the slab's gap, and serve only to compare states. The dipole is the whole cell's, and is positive where its positive end is on top.", "each": [{"state": "Sb in the top atomic layer", "formula": "Si₂₂₃SbH₃₂", "forms_relaxed_by_dft": 2, "bonded_neighbours_Å": {"Sb11": "Si12 2.63, Si27 2.64, Si23 2.64"}, "loewdin_charges_e": {"Sb11": 0.14, "mean of all atoms": 0.04}, "moments_muB": {"cell": -1.0, "Si12": -0.49, "Si1": -0.47, "Si2": 0.34}, "gap_eV": {"r²SCAN+rVV10": 0.4, "HSE06-D3(BJ)": 0.61}, "band_edges_from_the_vacuum_eV": {"r²SCAN+rVV10": {"highest_filled": -5.05, "lowest_empty": -4.65}, "HSE06-D3(BJ)": {"highest_filled": -5.12, "lowest_empty": -4.51}}, "dipole_e_Å": -0.21, "positions_Å": "Sb11 8.61 7.92 24.52; Si12 11.16 7.92 23.88; Si23 8.04 5.94 22.87; Si27 8.04 9.89 22.87"}, {"state": "Sb in the second atomic layer", "formula": "Si₂₂₃SbH₃₂", "forms_relaxed_by_dft": 4, "bonded_neighbours_Å": {"Sb23": "Si11 2.58, Si39 2.61, Si38 2.64, Si7 2.67"}, "loewdin_charges_e": {"Sb23": 0.3, "mean of all atoms": 0.04}, "moments_muB": {"cell": -1.0, "Si13": -0.43, "Si14": 0.33, "Si8": -0.22, "Si11": -0.14}, "gap_eV": {"r²SCAN+rVV10": 0.32, "HSE06-D3(BJ)": 0.45}, "band_edges_from_the_vacuum_eV": {"r²SCAN+rVV10": {"highest_filled": -5.06, "lowest_empty": -4.73}, "HSE06-D3(BJ)": {"highest_filled": -5.03, "lowest_empty": -4.58}}, "dipole_e_Å": -0.32, "positions_Å": "Si7 8.74 3.75 24.53; Si11 9.05 8.11 23.65; Sb23 8.00 5.84 23.04; Si38 5.77 5.94 21.63; Si39 10.00 5.92 21.36"}, {"state": "Sb in the third atomic layer (between the dimer rows)", "formula": "Si₂₂₃SbH₃₂", "forms_relaxed_by_dft": 2, "bonded_neighbours_Å": {"Sb38": "Si58 2.62, Si54 2.62, Si22 2.63, Si23 2.64"}, "loewdin_charges_e": {"Sb38": 0.32, "mean of all atoms": 0.04}, "moments_muB": {"cell": 1.0, "Si1": 0.42, "Si2": -0.32, "Si12": 0.16, "Si7": 0.15}, "gap_eV": {"r²SCAN+rVV10": 0.18, "HSE06-D3(BJ)": 0.27}, "band_edges_from_the_vacuum_eV": {"r²SCAN+rVV10": {"highest_filled": -4.99, "lowest_empty": -4.81}, "HSE06-D3(BJ)": {"highest_filled": -4.94, "lowest_empty": -4.67}}, "dipole_e_Å": -0.4, "positions_Å": "Si22 3.63 5.83 23.05; Si23 8.27 6.06 23.07; Sb38 5.96 5.94 21.81; Si54 5.97 3.82 20.26; Si58 5.92 8.06 20.26"}, {"state": "Sb in the third atomic layer (under a dimer row)", "formula": "Si₂₂₃SbH₃₂", "forms_relaxed_by_dft": 2, "bonded_neighbours_Å": {"Sb39": "Si59 2.57, Si55 2.57, Si24 2.61, Si23 2.61, Si11 3.20, Si8 3.20"}, "loewdin_charges_e": {"Sb39": 0.4, "mean of all atoms": 0.04}, "moments_muB": {"cell": 1.0, "Si13": -0.46, "Si14": 0.33, "Si8": 0.19, "Si11": 0.19}, "gap_eV": {"r²SCAN+rVV10": 0.25, "HSE06-D3(BJ)": 0.38}, "band_edges_from_the_vacuum_eV": {"r²SCAN+rVV10": {"highest_filled": -5.03, "lowest_empty": -4.77}, "HSE06-D3(BJ)": {"highest_filled": -5.01, "lowest_empty": -4.63}}, "dipole_e_Å": -0.4, "positions_Å": "Si8 10.90 3.94 23.68; Si11 8.90 7.93 23.68; Si23 7.93 5.86 23.10; Si24 11.86 6.01 23.10; Sb39 9.90 5.94 21.39; Si55 9.87 3.77 20.01; Si59 9.92 8.10 20.00"}, {"state": "Sb in the fourth atomic layer (between the dimer rows)", "formula": "Si₂₂₃SbH₃₂", "forms_relaxed_by_dft": 3, "bonded_neighbours_Å": {"Sb58": "Si75 2.61, Si42 2.62, Si38 2.62, Si74 2.62"}, "loewdin_charges_e": {"Sb58": 0.32, "mean of all atoms": 0.04}, "moments_muB": {"cell": 1.0, "Si13": 0.43, "Si14": -0.34, "Si11": 0.15, "Si8": 0.14}, "gap_eV": {"r²SCAN+rVV10": 0.16, "HSE06-D3(BJ)": 0.25}, "band_edges_from_the_vacuum_eV": {"r²SCAN+rVV10": {"highest_filled": -4.99, "lowest_empty": -4.83}, "HSE06-D3(BJ)": {"highest_filled": -4.94, "lowest_empty": -4.69}}, "dipole_e_Å": -0.48, "positions_Å": "Si38 5.95 5.76 21.88; Si42 5.95 10.06 21.87; Sb58 5.97 7.91 20.38; Si74 3.88 7.92 18.79; Si75 8.05 7.92 18.79"}, {"state": "Sb in the fourth atomic layer (under a dimer row)", "formula": "Si₂₂₃SbH₃₂", "forms_relaxed_by_dft": 2, "bonded_neighbours_Å": {"Sb59": "Si76 2.56, Si75 2.58, Si43 2.62, Si39 2.62"}, "loewdin_charges_e": {"Sb59": 0.23, "mean of all atoms": 0.04}, "moments_muB": {"cell": 1.0, "Si2": 0.43, "Si1": -0.33, "Si11": 0.26}, "gap_eV": {"r²SCAN+rVV10": 0.31, "HSE06-D3(BJ)": 0.44}, "band_edges_from_the_vacuum_eV": {"r²SCAN+rVV10": {"highest_filled": -5.06, "lowest_empty": -4.75}, "HSE06-D3(BJ)": {"highest_filled": -5.05, "lowest_empty": -4.61}}, "dipole_e_Å": -0.42, "positions_Å": "Si39 9.89 5.68 21.60; Si43 9.89 10.15 21.60; Sb59 9.94 7.92 20.22; Si75 7.76 7.92 18.84; Si76 12.09 7.92 18.82"}, {"state": "Sb in the sixth atomic layer", "formula": "Si₂₂₃SbH₃₂", "forms_relaxed_by_dft": 2, "bonded_neighbours_Å": {"Sb87": "Si102 2.58, Si75 2.59, Si71 2.59, Si103 2.60"}, "loewdin_charges_e": {"Sb87": 0.33, "mean of all atoms": 0.04}, "moments_muB": {"cell": 1.0, "Si13": 0.42, "Si14": -0.32, "Si11": 0.15, "Si3": 0.14}, "gap_eV": {"r²SCAN+rVV10": 0.21, "HSE06-D3(BJ)": 0.3}, "band_edges_from_the_vacuum_eV": {"r²SCAN+rVV10": {"highest_filled": -5.02, "lowest_empty": -4.81}, "HSE06-D3(BJ)": {"highest_filled": -4.98, "lowest_empty": -4.68}}, "dipole_e_Å": -0.68, "positions_Å": "Si71 7.86 3.79 19.04; Si75 7.90 8.09 19.04; Sb87 7.87 5.94 17.59; Si102 5.77 5.94 16.10; Si103 10.06 5.94 16.18"}, {"state": "Sb in the ninth atomic layer", "formula": "Si₂₂₃SbH₃₂", "forms_relaxed_by_dft": 3, "bonded_neighbours_Å": {"Sb139": "Si122 2.58, Si155 2.59, Si151 2.59, Si123 2.59"}, "loewdin_charges_e": {"Sb139": 0.33, "mean of all atoms": 0.04}, "moments_muB": {"cell": 1.0, "Si13": 0.42, "Si14": -0.32, "Si3": 0.14, "Si8": 0.14}, "gap_eV": {"r²SCAN+rVV10": 0.19, "HSE06-D3(BJ)": 0.27}, "band_edges_from_the_vacuum_eV": {"r²SCAN+rVV10": {"highest_filled": -5.01, "lowest_empty": -4.82}, "HSE06-D3(BJ)": {"highest_filled": -4.96, "lowest_empty": -4.69}}, "dipole_e_Å": -1.0, "positions_Å": "Si122 5.77 7.92 15.03; Si123 10.06 7.92 15.08; Sb139 7.93 7.92 13.61; Si151 7.93 5.78 12.16; Si155 7.93 10.06 12.16"}]}, "notes_on_the_results": {"doubts": ["In at least one state a bare dimer is flat, with opposed spins, where the clean face's are buckled. ", "In the deep reference an unpaired carrier is trapped on Si13, 13.1 Å from the dopant. So that is no neutral dopant in the bulk, and each value depends on the reference's depth, through the two charges' attraction.", "The single point of the state “Sb in the top atomic layer” has a force of 0.39 eV/Å, where the run that made its structure had 0.01.", "The single point of the state “Sb in the third atomic layer (under a dimer row)” has a force of 0.42 eV/Å, where the run that made its structure had 0.02."]}, "run_times": ["a run of our DFT code that needed more memory, 17 runs (256 atoms): 1,796 to 11,827 s each on 16 vCPUs (AMD EPYC, Intel Xeon).", "r²SCAN+rVV10 relaxation in our DFT code, with the learned potential PET-MAD choosing the steps, 17 runs (256 atoms): 1,084 to 5,397 s each on 32 vCPUs (AMD EPYC, Intel Xeon).", "r²SCAN+rVV10 single point in our DFT code, with a search for lower electronic states, 23 runs (256 atoms): 383 to 3,570 s each on 16 vCPUs (AMD EPYC, AMD EPYC 9755, Intel Xeon, Intel Xeon 6975P-C).", "r²SCAN+rVV10 relaxation in our DFT code, with the learned potential PET-MAD choosing the steps, 6 runs (256 atoms): 497 to 2,516 s each on 16 vCPUs (AMD EPYC, Intel Xeon).", "rev-vdW-DF2 single point in our DFT code, with a search for lower electronic states, 8 runs (256 atoms): 386 to 2,222 s each on 16 vCPUs (AMD EPYC, Intel Xeon, Intel Xeon Platinum 8488C).", "RPBE single point in our DFT code, with a search for lower electronic states, 8 runs (256 atoms): 335 to 1,868 s each on 16 vCPUs (AMD EPYC, AMD EPYC 9755, Intel Xeon, Intel Xeon 6975P-C).", "HSE06-D3(BJ) single point in our DFT code, with a search for lower electronic states, 8 runs (256 atoms): 43 to 65 s each on one H100."]}